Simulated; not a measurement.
{"property": "XPS core-level shifts at a defect", "host": "bixbyite In₂O₃", "formula": "In2O3", "space_group": "Ia-3", "defect": "Ti on a site of In next to an interstitial O", "symbol": "Ti_In–O_i(-1)", "charge": -1, "series": ["Core-level shifts of Ti in bixbyite In₂O₃", "Core-level shifts of the host's atoms around a guest on a site of In next to an interstitial O in bixbyite In₂O₃"], "method": "Every value is calculated by DFT, and not measured, in the plane-wave PAW program VASP 6.6.1. The cell has 160 sites, on a lattice from r²SCAN in our DFT code, with one mean-value k-point, a cutoff of 410 eV and the PAW files In_d, O and Ti_sv. The start is the lowest state of this charge in an earlier search of many sites, shapes and spins, in r²SCAN and HSE06. Its relaxation is in the meta-GGA r²SCAN, as a closed shell. That state's bonds, charges and core levels are used to choose at most three atoms, within 5.5 Å of the defect. On that structure, r²SCAN, the screened hybrid HSE06 and the GGA PBEsol give each one's binding energy as the difference of two total energies (ΔSCF), without and with a whole core hole. Its electron leaves the cell, the valence electrons relax, and the atoms and the other core electrons are held. The hole has no spin, and there is no spin–orbit coupling. Such an energy holds a constant of the PAW file, so only its shift is given, from a reference in the same supercell. Our own code aligns each cell with the perfect one by its far atoms' core levels, and takes out the potential of a charged defect's images, as Kumagai and Oba's point charges (Phys. Rev. B 89, 195205) in the crystal's calculated static permittivity. Bader charges are from critic2, with the smooth valence density summed in the whole density's basins, so they can differ from all-electron ones. The warm-ups start from neutral atoms' density, which in a charged cell draws a harmless warning from VASP's mixer (BRMIX).", "definitions": "A positive shift is to a higher binding energy. It's that between two peaks of one sample, with one Fermi level, in the limit of few defects. A defect that moves the Fermi level also moves all the peaks together, which isn't counted. A charged defect's own potential is counted, with no screening by free carriers or by a nearby defect of the other sign. The initial-state part is from the Kohn–Sham core level in the ground state, and the screening part is the rest, which is negative where the electrons screen the hole better than at the reference. The final state is the one that an SCF with a closed shell reached, and there are no satellites, widths or intensities. Few atoms lie beside a dilute defect, so a shift doesn't show that its peak could be seen. A small v is a vacancy.", "lab_check": "This method missed its lab check, whose mark was a mean miss of 25%. On 36 shifts of a host's atom with one or two known bonds changed, r²SCAN's mean miss was 0.63 eV, or 56% of the measured shifts' mean size (59% in HSE06 and 52% in PBEsol). Of the 34 that were measured at 0.3 eV or more, it gave 33 the right sign and 1 almost no shift, but it gave the smaller shift of Si–H in silicon the wrong sign. All are lines of O, C, Si, Ge or As, so no metal's line was checked, and none was measured at a lone defect in a bulk crystal. They are of the same bond at a surface, at an interface or in a film, where its strain, screening and charge differ. Our shift was too large in 13 of the 14 where our defect was charged (mostly O–H), and too small in 15 of the 22 where it was neutral. On 6 shifts between two forms of a guest, mostly in heavily doped or implanted samples, r²SCAN's mean miss was 2.55 eV (89%), with every sign right. Most of that miss is from two shifts in SiO₂ between forms of opposite charge, which it made about 2.5 times too large.", "known_error": "In our tests in r²SCAN, a cell about twice as large moved 35 shifts at 16 charged defects by a mean 0.02 eV (1.5% of their mean size) and at most 0.08, and 12 shifts at 6 neutral ones by a mean 0.04 eV (6%) and at most 0.15, at a deep defect in silicon. A cutoff of 600 eV with harder PAW files for the light elements moved 20 shifts by a mean 0.01 eV (0.7%). Like atoms' core levels in the perfect cells differ by up to 0.04 eV, and mostly by under 0.01, so a shift of under 0.1 eV means little. Searching 61 defects again, with three times the random moves, found a lower state at 7 of their 183 stable charges (4%).", "lines": [{"line": "Ti 2p", "atom": "Ti1", "which": "the defect's own Ti", "neighbours_in_r²SCAN": "7 O at 1.81 to 2.61 Å", "Bader_charge_in_r²SCAN_e": 2.28, "against": "the line of Ti_In(+1) in the same crystal", "shift_eV": {"r²SCAN": -1.15, "HSE06": -1.23, "PBEsol": -1.08}, "agreement_between_methods": "The three methods agree on the sign. They span 0.15 eV, or 13% of their mean size.", "parts_in_r²SCAN_eV": {"initial_state": -1.24, "screening": 0.09}, "alignment_and_images_included_in_r²SCAN_eV": -0.53, "reference_sites_in_r²SCAN": [{"neighbours": "6 O at 1.94 to 2.16 Å", "Bader_charge_e": 2.31}]}, {"line": "O 1s", "atom": "O2", "which": "part of the defect itself, on no site of O's own or sharing one", "neighbours_in_r²SCAN": "1 Ti at 1.81 Å and 2 In at 2.14 to 2.22 Å", "Bader_charge_in_r²SCAN_e": -1.15, "against": "the line of O in the perfect crystal", "shift_eV": {"r²SCAN": -1.15, "HSE06": -1.15, "PBEsol": -1.08}, "agreement_between_methods": "The three methods agree on the sign. They span 0.07 eV, or 6% of their mean size.", "parts_in_r²SCAN_eV": {"initial_state": -1.1, "screening": -0.05}, "alignment_and_images_included_in_r²SCAN_eV": -0.29, "reference_sites_in_r²SCAN": [{"neighbours": "4 In at 2.13 to 2.23 Å", "Bader_charge_e": -1.29}]}, {"line": "In 3d", "atom": "In8", "which": "of the In at and around the defect, the one with the largest initial-state shift, which is on or near a site of its own, 2.2 Å from the nearest part of the defect", "neighbours_in_r²SCAN": "7 O at 2.14 to 2.32 Å", "Bader_charge_in_r²SCAN_e": 1.97, "against": "the line of In on the same kind of site in the perfect crystal", "shift_eV": {"r²SCAN": -0.5, "HSE06": -0.52, "PBEsol": -0.49}, "shift_from_the_mean_line_of_all_its_sites_eV": {"r²SCAN": -0.48, "HSE06": -0.5, "PBEsol": -0.48}, "agreement_between_methods": "The three methods agree on the sign. They span 0.03 eV, or 6% of their mean size.", "parts_in_r²SCAN_eV": {"initial_state": -0.49, "screening": -0.01}, "alignment_and_images_included_in_r²SCAN_eV": -0.28, "reference_sites_in_r²SCAN": [{"share": 0.25, "neighbours": "6 O at 2.18 Å", "Bader_charge_e": 1.94, "shift_from_the_mean_eV": -0.04}, {"is_this_atom's": true, "share": 0.75, "neighbours": "6 O at 2.13 to 2.23 Å", "Bader_charge_e": 1.93, "shift_from_the_mean_eV": 0.01}]}], "structure_in_r²SCAN": {"shape": "One Ti lies 0.37 Å from a 6-fold site of In, with 7 O at 1.81 to 2.61 Å. One O lies between the sites, with 1 Ti at 1.81 Å, 2 In at 2.14 to 2.22 Å and 5 O at 2.39 to 2.74 Å. Those two atoms are 1.81 Å apart. Of the host's other atoms, these have drawn apart: O–In from 2.21 to 2.89 Å. The site of In that holds Ti is of kind 2 of 2, which has 6 O at 2.13 to 2.23 Å in the perfect crystal.", "largest_force_eV_per_Å": 0.02, "triplet_above_the_closed_shell_at_this_structure_and_k_point_eV": 2.06, "nearest_and_most_shifted_atoms": {"columns": "atom, x, y and z (Å from the defect's middle), Bader charge (e), and initial-state shift (eV; In 3d, O 1s and Ti 2p) from its own site in the perfect crystal, or for one of the defect's own atoms from its reference", "rows": ["Ti1 -0.666 0.310 -0.526 +2.28 -1.24", "O2 0.666 -0.310 0.526 -1.15 -1.10", "O3 -0.435 1.873 0.514 -1.22 -0.93", "O4 -1.911 -0.573 0.765 -1.28 -0.35", "In5 1.647 0.693 2.142 +1.95 -0.48", "O6 0.430 1.530 -1.906 -1.29 -0.41", "O7 0.388 -1.195 -1.677 -1.27 -0.82", "In8 1.904 -1.955 -0.302 +1.97 -0.49", "O9 -2.216 -0.671 -1.864 -1.29 -0.48", "O10 2.995 -0.737 1.324 -1.27 -0.80", "O11 -2.319 2.058 -1.544 -1.27 -0.84", "O12 0.530 -0.773 3.227 -1.28 -0.37", "In13 -0.855 -2.020 2.099 +1.95 -0.15", "O14 0.414 -3.107 0.721 -1.28 -0.38", "O15 2.720 2.013 0.746 -1.28 -0.19", "In16 1.202 2.983 -0.390 +1.93 -0.33"]}, "references": {"Ti_In(+1)": "One Ti lies on a 6-fold site of In, with 6 O at 1.94 to 2.16 Å. The site of In that holds Ti is of kind 2 of 2, which has 6 O at 2.13 to 2.23 Å in the perfect crystal."}, "primitive_cell_Å": ["5.0785 5.0785 5.0785", "5.0785 -5.0785 -5.0785", "-5.0785 5.0785 -5.0785"], "supercell_matrix": [[-1, 1, 0], [-1, -1, -2], [-1, -2, -1]], "nearest_image_Å": 14.4}, "run_times": ["r²SCAN relaxation in VASP, with core levels and a triplet's single point, 2 runs (160 to 161 atoms): 1,177 to 4,896 s each on 16 vCPUs (AMD EPYC).", "r²SCAN relaxation of the perfect cell in VASP, with core levels and Bader charges (160 atoms): 545 s on 16 vCPUs (AMD EPYC).", "r²SCAN single point in VASP, and its Bader charges in critic2, 3 runs (160 to 161 atoms): 370 to 965 s each on 16 vCPUs (AMD EPYC).", "r²SCAN single points without a core hole and with each, in VASP, from a semilocal warm-up, 4 runs (160 to 161 atoms): 1,473 to 3,210 s each on 16 vCPUs (AMD EPYC).", "HSE06 single point without a core hole, in VASP, from a semilocal warm-up, 3 runs (160 to 161 atoms): 1,614 to 2,934 s each on 16 vCPUs (AMD EPYC, Intel Xeon).", "HSE06 single point with a core hole, in VASP, from a semilocal warm-up, 7 runs (160 to 161 atoms): 1,408 to 20,016 s each on 16 vCPUs (AMD EPYC, Intel Xeon).", "PBEsol single points without a core hole and with each, in VASP, from a semilocal warm-up, 4 runs (160 to 161 atoms): 446 to 2,108 s each on 16 vCPUs (AMD EPYC).", "PBEsol single point without a core hole, in VASP, from a semilocal warm-up (160 atoms): 215 s on 16 vCPUs (AMD EPYC)."]}